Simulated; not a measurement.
{"formula": "Pt6AgB3", "space_group": "Cm", "property": "relaxed structure and formation energy", "method": {"name": "r²SCAN", "program": "our DFT code", "known_error": "On alloys and other crystals with few anions or none in our tests, it missed measured formation enthalpies by 0.05 eV per atom and volumes by 1.5% on average. Its competing phases and elements may have used any of our builds. Put on one zero, their energies agreed within 0.13 meV per atom in nine of ten, but about one magnetic run in fifty ended in another state."}, "notes": ["The values with spin–orbit coupling rest on a further run, with no atom moved. All the others leave it out. In our tests on six compounds, our DFT code and VASP differed by 0.01 eV per atom on average in the coupling's effect on the formation energy.", "The hull is built from a list of measured and predicted phases of these elements, in the same method. Most of those were relaxed by a learned potential and then loosely by DFT, which in a few left the potential's cell as it was.", "In our tests the cohesive energies of 22 transition metals missed by 0.4 eV per atom on average, and a compound carries its elements' errors in proportion.", "The states at the Fermi level are averaged over about 0.1 eV.", "A label such as Pt1 counts that element's sites, in the structure's order.", "The formation energy is relative to fcc Pt, fcc Ag and α-rhombohedral B.", "Our list of phases has no other structure of this formula, so none was compared."], "structure": {"cell": {"a": 5.62, "b": 9.545, "c": 5.483, "beta": 109.47}, "sites": [["Pt", "2a", 0, 0, 0], ["Pt", "2a", 0.0642, 0, 0.5315], ["Pt", "4b", 0.0009, 0.319, 0.544], ["Pt", "4b", 0.2635, 0.2475, 0.0213], ["Ag", "2a", 0.5393, 0, 0.106], ["B", "2a", 0.7227, 0, 0.6152], ["B", "4b", 0.1009, 0.1715, 0.2976]], "relaxed_in": "r²SCAN", "before_relaxation": {"source": "a calculated one from the Alexandria database", "space_group": "P1", "cell": {"a": 5.581, "b": 5.61, "c": 5.637, "alpha": 109.61, "beta": 119.48, "gamma": 92.58}, "sites": [["Pt", "1a", 0, 0, 0], ["Pt", "1a", 0.0042, 0.0151, 0.5073], ["Pt", "1a", 0.0306, 0.4955, 0.2854], ["Pt", "1a", 0.3838, 0.5132, 0.9119], ["Pt", "1a", 0.5182, 0.0696, 0.0394], ["Pt", "1a", 0.7611, 0.4646, 0.6486], ["Ag", "1a", 0.4827, 0.916, 0.4733], ["B", "1a", 0.1153, 0.7431, 0.717], ["B", "1a", 0.3735, 0.3879, 0.238], ["B", "1a", 0.7865, 0.7201, 0.0559]]}}, "values": {"formation_energy_eV_per_atom": -0.201, "energy_above_hull_meV_per_atom": 56, "cohesive_energy_eV_per_atom": 5.75, "band_gap_eV": 0.0, "states_at_fermi_level_per_eV_per_atom": 0.32, "unenhanced_sommerfeld_coefficient_mJ_per_K2_per_mol_of_atoms": 0.75, "density_g_per_cm3": 15.7, "volume_Å3_per_atom": 13.87, "magnetic_order": "none", "formation_energy_with_spin_orbit_eV_per_atom": -0.166, "band_gap_with_spin_orbit_eV": 0.0, "states_at_fermi_level_with_spin_orbit_per_eV_per_atom": 0.33, "dimensions_of_bonding": 3, "is_polar": true, "nearest_neighbours_Å": {"Pt–B": 2.09, "Ag–B": 2.63}, "neighbours": {"Pt1": "3 B (1 at 2.17 and 2 at 2.25 Å), 6 Pt (1 at 2.71, 4 at 2.77 and 1 at 2.81 Å) and 2 Ag at 2.84 and 2.89 Å", "Pt2": "3 B (1 at 2.12 and 2 at 2.13 Å), 6 Pt at 2.71 to 3.07 Å and 2 Ag at 3.09 and 3.38 Å", "Pt3": "3 B (1 at 2.09, 1 at 2.15 and 1 at 2.20 Å), 6 Pt at 2.63 to 3.10 Å and 1 Ag at 3.02 Å", "Pt4": "2 B at 2.14 Å (96° apart), 6 Pt at 2.63 to 2.81 Å and 2 Ag at 2.78 and 2.83 Å", "Ag": "8 B (1 at 2.63 and 7 at 3.19 to 3.40 Å) and 12 Pt at 2.78 to 3.48 Å", "B1": "4 Pt (2 at 2.09, 1 at 2.12 and 1 at 2.17 Å) and 2 Ag at 2.63 and 3.19 Å", "B2": "6 Pt at 2.13 to 2.25 Å [distorted BPt₆ trigonal prism]"}, "lowest_mixture_of_other_formulas": [{"formula": "Pt3AgB", "space_group": "C2/m", "share_of_atoms": 0.5, "formation_energy_eV_per_atom": -0.258, "structure_is_from": "OQMD"}, {"formula": "Pt2B", "space_group": "Pnnm", "share_of_atoms": 0.45, "formation_energy_eV_per_atom": -0.285, "structure_is_by_analogy": true}, {"formula": "B", "share_of_atoms": 0.05}], "energy_above_that_mixture_meV_per_atom": 56}, "notes_on_the_results": {"notes": ["DFT reaches this structure both by itself and after a learned potential has taken the relaxation's first steps. No distortion of lower symmetry was looked for, except any that an order of spins or orbitals brings, so the crystal may be unstable against one.", "The crystal's relaxation began in space group P1 with 10 atoms in the primitive cell, and ended within 0.03 Å of the higher symmetry of space group Cm.", "No lower state came from starting with parallel spins."]}, "run_times": {"relaxation_and_ground_state": ["The learned potential PET-MAD, first guess at the structure, which DFT may not use (10 atoms): 10 s on 4 vCPUs (Intel Xeon).", "Our DFT code, r²SCAN single point, 2 runs (10 atoms, 4×4×4 k-mesh, spin-polarised): 21 to 25 s each on 4 vCPUs (AMD EPYC).", "Our DFT code, r²SCAN single point, 3 runs (10 atoms, 294 k-points, light settings): from 13 s to 20 s (spin-polarised) on 16 vCPUs (AMD EPYC), summing to 53 s.", "Our DFT code, r²SCAN relaxation, 7 runs (10 atoms): from 12 s (5×5×5 k-mesh, 5 steps) to 80 s (294 k-points, 17 steps) on 16 vCPUs (AMD EPYC), summing to 5.1 min.", "Our DFT code, r²SCAN single point with band energies (10 atoms, 7×7×7 k-mesh, bands at 868 k-points): 35 s on 16 vCPUs (AMD EPYC).", "Our DFT code, r²SCAN single point with density of states (10 atoms, 160 k-points, 1,280-point k-mesh for the density of states): 20 s on 16 vCPUs (AMD EPYC).", "Our DFT code, r²SCAN+SOC single point with density of states (10 atoms, 160 k-points, 1,280-point k-mesh for the density of states): 87 s on 16 vCPUs (AMD EPYC).", "Together these used 2.3 vCPU-hours."]}}